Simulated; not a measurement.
{"material": "amorphous SiO₂/largely crystalline HfO₂ with an oxide layer of 50% La and 50% Pm", "family": "dipole layers between amorphous silica and largely crystalline hafnia", "design": {"dopant": "La", "codopant": "Pm", "share": 50}, "added_cations_1e14_per_cm2": {"La": 3.63, "Pm": 3.63}, "method": "Learned potentials made this structure. NEP89 quenched the two films, and PET-MAD relaxed them, and then, with every mass set to 25 u, melted the middle of the stack at 5000 K, held it at 3200 K for 4.5 ps, cooled it to 1400 K in 9 ps and then to 100 K, and relaxed it. r²SCAN in our DFT code at 500 eV (PAW, Γ point, dipole correction) then relaxed it for up to 12 steps, towards 0.12 eV/Å. Atoms tagged 0 stayed where the potentials put them, and those tagged 2 moved as one body. The undoped stacks' and crystalline oxides' values were calculated beforehand in our DFT code, with the same PAW files. A threshold shift is the vacuum step of a blank, which is the same stack with a layer of HfO₂, less this stack's. The learned potential is poor for open 4f shells, so it melted La in place of Pm, and only the DFT relaxation tells the two apart. There Pm is trivalent, with its 4f electrons held in the core, so their levels are left out of the gap.", "check_against_measurements": "This method missed its check: for six elements, differences between mean shifts were 0.32 V off, where 0.25 was allowed and predicting no change gives 0.44. That supports a large change's direction, and not its size. The other quantities are unchecked. No measured shift was compared for Pm.", "limits": "There is no silicon channel, gate metal or fixed charge, and the layer was put at the interface by hand. The potentials have no explicit long-range electrostatics. PET-MAD's energies favour large dipoles more than r²SCAN's do, so it probably exaggerates differences between layers. The slab's free faces can set its gap. The melt's height is fixed by an assumed volume for each oxide, which the added thickness mostly repeats.", "note": "This is one small glass. Its step scatters from glass to glass by 0.6 to 1.2 V, depending on the layer, so only the mean of many is a prediction. A state's shares are as our DFT code divides it among the atoms, and another division would give other shares.", "caution": "Some of these results are doubtful; see the notes after them.", "zero_of_the_shifts": "The blank only adds HfO₂ to HfO₂, which should shift nothing, yet its vacuum step lies 0.26 ± 0.05 V from that of the stack with no layer, for an unknown cause. So the zero of these shifts is unsure by about that much, and those from the blank were mostly more negative than the measured ones.", "threshold_shift_of_all_cells_V": {"mean": -0.675, "standard_error": 0.064, "cells": 128, "mean_from_the_stack_with_no_layer": -0.411}, "r2SCAN": {"vacuum_step_hafnia_less_silica_eV": -0.683, "slab_gap_eV": 4.165, "highest_filled_state_shares": {"Si": 0.0, "O": 0.95, "Hf": 0.05, "La": 0.0, "Pm": 0.0}, "lowest_empty_state_shares": {"Si": 0.01, "O": 0.44, "Hf": 0.08, "La": 0.42, "Pm": 0.04}, "threshold_shift_V": -0.69, "largest_force_left_eV_per_angstrom": 0.181, "dopants": {"La": {"effective_coordination_number": 4.71, "oxygen_bond_angstrom": 2.391, "share_of_its_oxygens_on_Si": 0.44, "share_of_its_oxygens_on_Hf": 0.5}, "Pm": {"effective_coordination_number": 4.99, "oxygen_bond_angstrom": 2.342, "share_of_its_oxygens_on_Si": 0.35, "share_of_its_oxygens_on_Hf": 0.53}}, "Si_O_Si_bridges": 44, "oxygens_on_one_Si": 8, "O_O_bonds": 0}, "structure_from_the_learned_potentials": {"cell_angstrom": [10.5, 10.5, 29.0], "elements": "Si Si Si O Si O Si O O O O Si Si Si Si O O Si O Si Si O O Si O Si O O Si O O Si O Si O Si Si O Si Si Si O O O O O O O O Si O O O O Si O O O O O O O O O O O O O O O O O O Hf Hf O O O O O O O O O Hf O O O O O O O O Hf O O O Hf O Hf O O Hf O Hf Hf Hf O O O Hf O O Hf Hf O O Hf O O Hf Hf O O O Hf Hf O O Hf Hf O Hf O O O O Hf Hf O O Hf O O O O La O O O La O O Pm Pm O La Pm O O O O Pm La", "tags": "10111100011101110101110110100110100001000111000001010100100100000101011121111211211122212221211122121122112222222211222211212111121121211212122111111111111111111111", "positions_angstrom": [[2.868, 6.406, 11.236], [4.583, 10.281, 5.964], [5.68, 5.908, 10.923], [8.996, 2.411, 12.065], [9.061, 9.264, 11.478], [8.37, 3.763, 9.916], [7.96, 3.932, 8.35], [3.571, 0.845, 5.206], [2.392, 4.998, 7.468], [2.848, 10.406, 12.35], [5.916, 6.761, 9.568], [0.113, 10.374, 13.584], [2.43, 1.911, 5.723], [6.356, 10.424, 12.512], [5.209, 2.807, 10.32], [7.725, 10.166, 11.659], [4.439, 0.126, 7.567], [3.786, 0.567, 11.193], [9.932, 1.533, 7.223], [8.583, 6.341, 11.768], [8.222, 2.298, 10.685], [4.438, 6.447, 11.824], [4.771, 2.489, 8.745], [2.49, 8.898, 12.96], [5.34, 4.383, 10.538], [3.667, 1.329, 8.369], [3.103, 6.406, 9.611], [2.744, 3.464, 5.295], [8.448, 7.494, 6.521], [6.103, 9.258, 13.615], [6.129, 1.234, 13.461], [3.612, 7.319, 6.252], [5.189, 10.291, 11.334], [7.721, 10.218, 5.783], [0.664, 5.128, 5.603], [2.115, 6.365, 8.3], [6.062, 6.389, 7.99], [8.767, 7.876, 12.294], [2.249, 4.91, 5.844], [8.604, 1.15, 8.076], [9.87, 1.815, 5.619], [3.104, 0.574, 9.711], [9.634, 8.8, 10.031], [8.903, 6.353, 10.166], [9.361, 3.34, 5.282], [0.924, 1.578, 5.154], [7.606, 2.42, 7.892], [9.434, 7.773, 7.799], [8.337, 8.736, 5.481], [9.817, 7.373, 9.286], [4.711, 6.505, 7.13], [4.078, 2.189, 11.357], [7.852, 10.403, 7.396], [6.603, 2.09, 10.699], [9.651, 4.77, 6.025], [9.295, 4.494, 7.598], [0.708, 6.579, 9.083], [6.132, 10.405, 5.438], [3.072, 6.178, 5.195], [6.112, 5.456, 16.503], [4.128, 8.732, 5.665], [7.008, 7.414, 7.215], [8.808, 6.131, 5.691], [6.715, 4.896, 7.98], [2.352, 7.602, 7.261], [2.248, 7.841, 11.761], [8.712, 0.802, 5.04], [10.301, 10.117, 12.02], [2.51, 1.845, 7.35], [8.892, 1.154, 9.674], [6.96, 6.015, 11.94], [9.476, 5.396, 12.697], [8.708, 1.694, 23.887], [3.162, 6.9, 19.903], [5.761, 1.436, 18.359], [3.534, 8.396, 14.071], [4.137, 10.479, 18.193], [8.678, 3.445, 21.933], [1.186, 9.166, 13.923], [7.866, 3.98, 14.947], [1.024, 8.68, 23.96], [4.585, 8.659, 20.192], [9.756, 3.649, 18.179], [2.094, 5.027, 19.844], [4.833, 5.183, 22.417], [8.712, 8.687, 23.896], [8.676, 10.434, 21.941], [1.747, 7.001, 18.403], [5.953, 3.436, 22.12], [3.463, 1.687, 23.899], [8.681, 6.945, 21.931], [4.604, 1.639, 20.212], [0.708, 6.939, 22.131], [3.385, 3.423, 19.764], [4.269, 6.868, 18.186], [9.867, 5.236, 20.292], [3.464, 8.678, 23.887], [7.422, 6.936, 23.513], [2.103, 1.88, 19.88], [10.088, 5.191, 22.418], [1.798, 3.351, 17.746], [4.969, 8.618, 16.284], [7.417, 3.44, 23.513], [3.429, 6.916, 21.939], [8.48, 6.821, 19.817], [2.987, 0.029, 19.873], [10.088, 8.686, 22.43], [3.423, 10.44, 21.942], [3.424, 3.427, 21.933], [3.462, 5.174, 23.893], [10.089, 1.688, 22.425], [1.022, 1.689, 23.955], [1.019, 5.189, 23.951], [7.42, 10.438, 23.521], [5.416, 8.744, 18.282], [9.64, 6.742, 18.203], [0.701, 3.438, 22.134], [2.173, 10.434, 23.53], [6.273, 8.684, 23.945], [0.702, 10.436, 22.147], [8.608, 3.421, 19.858], [5.746, 5.419, 18.423], [6.268, 5.187, 23.942], [9.767, 1.118, 16.979], [8.709, 5.195, 23.884], [0.576, 5.2, 18.461], [2.112, 3.84, 15.759], [6.804, 10.152, 18.096], [4.782, 3.514, 18.219], [2.172, 6.93, 23.524], [0.552, 8.576, 18.786], [2.066, 8.672, 20.193], [4.832, 1.688, 22.423], [9.635, 8.525, 20.18], [6.27, 1.693, 23.946], [7.247, 2.244, 19.231], [7.358, 5.043, 19.585], [4.84, 8.682, 22.42], [0.437, 1.812, 18.464], [5.948, 10.437, 22.136], [6.854, 7.37, 18.719], [2.172, 3.434, 23.522], [5.954, 6.933, 22.122], [4.593, 5.244, 20.269], [9.257, 10.213, 14.463], [9.94, 1.876, 20.193], [4.603, 0.24, 15.072], [1.277, 10.447, 18.591], [3.424, 2.412, 15.224], [2.049, 5.149, 11.751], [0.559, 3.514, 12.327], [3.43, 5.269, 15.359], [5.996, 1.661, 16.357], [9.294, 5.69, 15.194], [9.088, 2.081, 14.96], [0.929, 5.55, 16.444], [2.464, 7.371, 16.138], [5.812, 7.241, 14.548], [0.62, 1.378, 13.764], [0.452, 3.801, 14.599], [0.368, 8.626, 16.76], [7.927, 7.505, 15.337], [5.537, 3.63, 15.251], [8.688, 9.327, 16.515]]}, "structure_after_r2SCAN": {"cell_angstrom": [10.5, 10.5, 29.0], "elements": "Si Si Si O Si O Si O O O O Si Si Si Si O O Si O Si Si O O Si O Si O O Si O O Si O Si O Si Si O Si Si Si O O O O O O O O Si O O O O Si O O O O O O O O O O O O O O O O O O Hf Hf O O O O O O O O O Hf O O O O O O O O Hf O O O Hf O Hf O O Hf O Hf Hf Hf O O O Hf O O Hf Hf O O Hf O O Hf Hf O O O Hf Hf O O Hf Hf O Hf O O O O Hf Hf O O Hf O O O O La O O O La O O Pm Pm O La Pm O O O O Pm La", "tags": "10111100011101110101110110100110100001000111000001010100100100000101011121111211211122212221211122121122112222222211222211212111121121211212122111111111111111111111", "positions_angstrom": [[2.883, 6.448, 11.226], [4.583, 10.281, 5.964], [5.701, 5.947, 10.927], [8.923, 2.394, 12.08], [9.161, 9.296, 11.346], [8.401, 3.764, 9.911], [7.96, 3.932, 8.35], [3.571, 0.845, 5.206], [2.392, 4.998, 7.468], [2.985, 10.467, 12.335], [5.908, 6.783, 9.558], [0.106, 10.465, 13.448], [2.43, 1.911, 5.723], [6.36, 10.21, 12.186], [5.237, 2.835, 10.3], [7.756, 10.096, 11.352], [4.439, 0.126, 7.567], [3.823, 0.607, 11.094], [9.932, 1.533, 7.223], [8.581, 6.44, 11.812], [8.221, 2.292, 10.664], [4.436, 6.444, 11.821], [4.771, 2.489, 8.745], [2.533, 8.978, 12.872], [5.399, 4.406, 10.547], [3.667, 1.329, 8.369], [3.099, 6.41, 9.604], [2.744, 3.464, 5.295], [8.448, 7.494, 6.521], [6.048, 8.897, 13.026], [6.187, 0.934, 13.249], [3.612, 7.319, 6.252], [5.198, 10.301, 10.99], [7.721, 10.218, 5.783], [0.664, 5.128, 5.603], [2.115, 6.365, 8.3], [6.062, 6.389, 7.99], [8.921, 7.962, 12.24], [2.249, 4.91, 5.844], [8.604, 1.15, 8.076], [9.87, 1.815, 5.619], [3.01, 0.635, 9.687], [9.816, 8.793, 9.956], [8.907, 6.377, 10.195], [9.361, 3.34, 5.282], [0.924, 1.578, 5.154], [7.606, 2.42, 7.892], [9.434, 7.773, 7.799], [8.337, 8.736, 5.481], [9.839, 7.339, 9.272], [4.711, 6.505, 7.13], [4.12, 2.207, 11.333], [7.852, 10.403, 7.396], [6.618, 2.09, 10.637], [9.651, 4.77, 6.025], [9.295, 4.494, 7.598], [0.69, 6.491, 9.042], [6.132, 10.405, 5.438], [3.072, 6.178, 5.195], [6.25, 5.676, 16.297], [4.128, 8.732, 5.665], [7.008, 7.414, 7.215], [8.808, 6.131, 5.691], [6.715, 4.896, 7.98], [2.352, 7.602, 7.261], [2.302, 7.92, 11.688], [8.712, 0.802, 5.04], [10.352, 10.225, 11.874], [2.51, 1.845, 7.35], [8.938, 1.182, 9.657], [6.956, 6.128, 11.947], [9.383, 5.445, 12.768], [8.604, 1.982, 23.547], [3.076, 7.207, 19.553], [5.742, 1.601, 18.12], [3.529, 8.486, 14.042], [4.05, 10.658, 17.833], [8.573, 3.732, 21.592], [1.196, 9.25, 13.79], [7.566, 3.839, 14.751], [0.919, 8.968, 23.62], [4.493, 8.912, 19.9], [9.632, 3.969, 17.801], [2.014, 5.328, 19.517], [4.728, 5.47, 22.077], [8.607, 8.974, 23.556], [8.571, 10.721, 21.6], [1.612, 7.294, 18.077], [5.848, 3.723, 21.78], [3.358, 1.974, 23.559], [8.576, 7.232, 21.591], [4.522, 1.916, 19.85], [0.603, 7.226, 21.791], [3.253, 3.701, 19.389], [4.212, 7.187, 17.825], [9.796, 5.524, 19.95], [3.359, 8.965, 23.547], [7.317, 7.223, 23.173], [2.005, 2.149, 19.59], [9.984, 5.478, 22.078], [1.715, 3.614, 17.504], [5.575, 8.996, 15.964], [7.312, 3.728, 23.173], [3.324, 7.204, 21.599], [8.398, 7.115, 19.496], [2.906, 0.316, 19.531], [9.984, 8.973, 22.09], [3.318, 10.727, 21.602], [3.319, 3.714, 21.593], [3.357, 5.461, 23.553], [9.984, 1.976, 22.085], [0.917, 1.976, 23.615], [0.914, 5.476, 23.611], [7.315, 10.725, 23.181], [5.369, 9.014, 18.007], [9.466, 6.95, 17.826], [0.596, 3.726, 21.794], [2.068, 10.721, 23.19], [6.168, 8.971, 23.604], [0.597, 10.723, 21.807], [8.522, 3.75, 19.514], [5.688, 5.716, 18.185], [6.163, 5.474, 23.602], [9.606, 1.329, 16.737], [8.604, 5.482, 23.544], [0.478, 5.485, 18.163], [2.01, 3.991, 15.518], [6.78, 10.412, 18.136], [4.641, 3.866, 17.821], [2.067, 7.217, 23.184], [0.459, 8.926, 18.458], [1.974, 8.97, 19.849], [4.727, 1.975, 22.083], [9.55, 8.812, 19.832], [6.165, 1.98, 23.606], [7.13, 2.788, 18.658], [7.246, 5.378, 19.417], [4.735, 8.969, 22.08], [0.291, 2.066, 18.123], [5.843, 10.724, 21.796], [6.796, 7.639, 18.411], [2.068, 3.722, 23.182], [5.849, 7.22, 21.782], [4.485, 5.531, 19.931], [9.198, 10.282, 14.236], [9.792, 2.162, 19.839], [4.564, 0.387, 14.788], [1.232, 10.754, 18.234], [3.324, 2.59, 15.019], [2.017, 5.246, 11.789], [0.419, 3.657, 12.252], [3.342, 5.433, 15.179], [5.867, 1.734, 16.134], [8.915, 5.502, 15.305], [8.966, 2.092, 14.683], [0.726, 5.73, 16.115], [2.027, 7.542, 15.748], [5.707, 7.292, 14.428], [0.62, 1.454, 13.654], [0.222, 3.798, 14.541], [0.196, 8.894, 16.466], [7.924, 7.438, 14.964], [5.363, 3.795, 15.382], [8.398, 9.259, 16.165]]}, "notes_on_the_results": {"known_limit": "Where our DFT code holds a lanthanide's 4f shell in the core, it uses pslibrary's PAW files with an added f projector. That projector was set by agreement with VASP, so a repeat in VASP isn't wholly independent. "}, "run_times": ["melt and quench of 2 cells with the learned potential PET-MAD, 64 runs (164 atoms): 2,078 to 4,706 s each on 4 vCPUs (AMD EPYC, Intel Xeon).", "r²SCAN relaxation in our DFT code, 128 runs (164 atoms): 149 to 1,070 s each on 16 vCPUs (AMD EPYC, Intel Xeon).", "HSE06 single point in our DFT code, 4 runs (164 atoms): 526 to 915 s each on 16 vCPUs (AMD EPYC, Intel Xeon)."]}